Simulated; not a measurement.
{"formula": "Mg8Ir2Pd", "space_group": "Immm", "property": "optical response and colour of a metal", "method": {"name": "r²SCAN", "program": "dft", "known_error": "In our tests on 21 metals, its reflectance near 633 nm missed the measured one by 4 percentage points in the median, but by 19 to 28 in copper, TiN and AuAl₂, and in an earlier test by 38 in VN."}, "notes": ["The spectrum is that of independent particles, without local fields or spin–orbit coupling. The free electrons' damping isn't calculated, but taken as 0.1 eV. The transitions between bands are smeared by 0.1 eV, and their lifetimes, which would smooth peaks and dips, are left out.", "A reflectance is a flat surface's at normal incidence, and the colour is that of its mirror reflection in daylight. They and ε are means over polarisations. The film is free-standing and has that mean ε, and the sunlight is AM1.5G. The sphere is far smaller than the wavelength, and a value for a range is a mean over photon energy. The dip is the lowest clear local minimum from 390 to 750 nm, and its place is only rough.", "The lowest plasmon is taken as the first energy at which ε₁ rises through zero with an ε₂ under 2, or under 5 if that zero is sharp. The strongest peak of energy loss can lie far higher. Over 8 eV ε₁ often grazes zero, so the plasmon can be many eV wide, and another zero could have counted. Its energy hasn't been tested against measurement."], "caution": "The crystal's structure or ground state is in some doubt; see the notes after the results.", "structure": {"cell": {"a": 4.377, "b": 7.052, "c": 12.696}, "sites": [["Mg", "4g", 0, 0.3072, 0], ["Mg", "4i", 0, 0, 0.1526], ["Mg", "8l", 0, 0.2192, 0.3419], ["Ir", "4j", 0.5, 0, 0.311], ["Pd", "2b", 0, 0.5, 0.5]], "relaxed_in": "r²SCAN", "starting_structure": "a calculated one from the Alexandria database"}, "values": {"unscreened_plasma_energy_of_free_electrons_eV": 5.09, "least_unscreened_plasma_energy_over_polarisations_eV": 4.18, "polarisation_of_plasmon_and_onset": "along b", "lowest_plasmon_eV": 12.51, "interband_onset_eV": null, "reflectance_percent": {"450 nm": 51, "550 nm": 60, "633 nm": 63, "650 nm": 63}, "permittivity_at_633_nm": {"ε1": -8.5, "ε2": 15}, "dip_in_reflectance": {"wavelength_nm": 430, "reflectance_percent": 49}, "interband_ε2": {"0.5 eV": 57, "0.75 eV": 48, "1 eV": 40, "1.25 eV": 26, "1.5 eV": 19, "2 eV": 15, "3 eV": 13, "5 eV": 3.1}, "plasmonic_quality_−ε1/ε2_at_633_nm": 0.55, "colour_CIELAB": {"L*": 82, "a*": -1, "b*": 7, "C*": 7}, "sunlight_absorbed_by_an_opaque_piece_percent": 33, "daylight_through_a_10_nm_film_percent": 30, "width_of_hyperbolic_range_eV": 0.0, "absorption_of_a_small_sphere_in_water_um2_per_um3": {"400 to 700 nm": 20, "700 to 1350 nm": 4.8}, "mean_interband_ε2_from_800_to_2500_nm": 36}, "ground_state": {"method": "r²SCAN", "program": "dft", "energy_above_hull_meV_per_atom": 43, "magnetic_order": "none"}, "notes_on_the_results": {"notes": ["The free electrons' plasma energy is 5.09 eV (5.3 along a, 5.7 along b and 4.2 along c). The plasmon is given for light polarised along b, where the crystal conducts best. With the transitions between bands, the lowest plasmon lies at 12.51 eV, where that polarisation's ε₁ rises through zero and ε₂, with the free electrons' part, is 0.98.", "Up to 8 eV, the mean ε₂ of the transitions between bands has local peaks of 13 at 3.0 eV and 3.7 at 6.5 eV. For light polarised along b, the ε₂ of the transitions between bands is already over 1 at 0.3 eV, the lowest energy that is looked at, so no onset is given. A clear window, in which it stays under 1 just above the plasmon, is looked for only where the plasmon lies under 5 eV.", "At 633 nm, depending on the polarisation, it reflects 67% along a, 59% along b and 62% along c, a contrast of 8 points.", "Between 0.5 and 5 eV, a small sphere of it in water absorbs with its most prominent peak at 4.97 eV, where its cross-section for each volume is 154 μm² per μm³ and ε is −2.9 + 3.2i for the polarisation that absorbs most. The sphere's plasmon needs ε₁ near −3.5 and a small ε₂.", "The remaining notes are on the crystal's structure and ground state.", "The crystal's relaxation moved far from the starting structure.", "The crystal's relaxation began in space group C2/m with 11 atoms in the primitive cell, and ended within 0.03 Å of the higher symmetry of space group Immm."]}, "run_times": {"this_property": ["r²SCAN single point with independent-particle optics (11 atoms, 288 k-points, 144-point k-mesh for the optics, 142 bands, k·p interpolation between the k-points): 1.7 min on 4 vCPUs (AMD EPYC)."]}}